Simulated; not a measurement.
{"formula": "GdAl3C3", "space_group": "P6_3/mmc", "property": "Mössbauer parameters", "of": {"nucleus": "155Gd"}, "method": {"name": "r²SCAN", "program": "dft", "known_error": "In our tests its isomer shifts missed 17 measured ones by 0.02 mm/s on average, of a range of 0.7."}, "notes": ["The parameters are for atoms at rest. Velocities are for the γ ray of 86.5 keV. The coupling is eQVzz, for the ground level's tabulated quadrupole moment Q of +1270 mb (Stone, IAEA, INDC(NDS)-0833, 2021).", "The isomer shift is against a source in SmPd₃, from the density at the nucleus by a straight line that is fitted to the measured shifts of 17 sites. Thirteen of those sites are in closely related silicides, and none is in an oxide. In our tests on three metals, Vzz was 0.4 to 1.6 times the measured one.", "Spin–orbit coupling is left out, which can move the gradients at and beside Gd. In our tests it moved some heavy elements' by next to nothing, and Bi's in Bi₂Se₃ by over half.", "The gradients are those of the magnetic state, whose order, uneven filling of the orbitals or slight distortion can give a site a gradient or an asymmetry that the structure's symmetry forbids.", "The remaining notes are on the crystal's structure and ground state.", "r²SCAN can choose the wrong magnetic order in a metal."], "caution": "The crystal's structure or ground state is in some doubt; see the notes after the results.", "values": {"sites": {"Gd": {"isomer_shift_mm_per_s": 0.36, "quadrupole_coupling_mm_per_s": -2.98, "Vzz_1e21_V_per_m2": -6.78, "asymmetry": 0, "Vzz_axis": "along c"}}}, "structure": {"cell": {"a": 3.433, "c": 17.386}, "sites": [["Gd", "2a", 0, 0, 0], ["Al", "2c", "1/3", "2/3", 0.25], ["Al", "4f", "1/3", "2/3", 0.635], ["C", "2d", "1/3", "2/3", 0.75], ["C", "4f", "1/3", "2/3", 0.0949]], "relaxed_in": "r²SCAN", "starting_structure": "a calculated one from the Materials Project"}, "ground_state": {"method": "r²SCAN", "program": "dft", "energy_above_hull_meV_per_atom": 0, "magnetic_order": "ferromagnetic", "kind_of_order_is_decided_in_this_method": false}, "notes_on_the_results": {"notes": ["No hyperfine field is given, since in our tests at Eu and Gd its contact part was 3 to 8 times the whole measured field.", "The remaining notes are on the crystal's structure and ground state.", "The magnetic order is undecided, since the lowest states are too close to rank with confidence."]}, "run_times": {"this_property": ["r²SCAN single point with electric field gradients, 2 runs (14 atoms, spin-polarised): 10 s (588 k-points) and 29 s (1,444 k-points) on 16 vCPUs (AMD EPYC)."]}}